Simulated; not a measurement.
{"formula": "MnSb3(PO4)4", "space_group": "Pm", "property": "band gap", "method": {"name": "HSE06, without phonons or spin–orbit coupling", "program": "dft", "known_error": "In our tests HSE06 and r²SCAN disagreed on which magnets are half-metals, as on Co₂MnSi and Co₂FeSi, and we have no test of one spin's gap against measurement."}, "notes": ["HSE06 exaggerates a metal's splitting of the spins, and can make a half-metal of one that really has no such gap, or no moments.", "The calculation keeps the crystal's symmetry, so it could miss a gap that needs orbitals or charges to order, or atoms to pair.", "The remaining notes are on the crystal's structure and ground state.", "r²SCAN+U can choose the wrong magnetic order, or give one to a crystal that really has none."], "caution": "Some of these results are doubtful; see the notes after them.", "values": {"band_gap_eV": 0.0, "gap_of_one_spin_eV": 3.26, "sizes_of_the_largest_moments_within_atomic_spheres_μB": {"Mn": 3.5}}, "structure": {"cell": {"a": 4.99, "b": 6.553, "c": 9.837, "beta": 96.66}, "sites": [["Mn", "1a", 0.2093, 0, -0.0147], ["Sb", "1a", 0.2293, 0, 0.4391], ["Sb", "1b", 0.7554, 0.5, 0.1106], ["Sb", "1b", 0.83, 0.5, 0.5962], ["P", "1a", 0.7671, 0, 0.1753], ["P", "1a", 0.8493, 0, 0.6865], ["P", "1b", 0.192, 0.5, 0.8948], ["P", "1b", 0.2351, 0.5, 0.3786], ["O", "1a", 0.1235, 0, 0.6253], ["O", "1a", 0.4584, 0, 0.1541], ["O", "1a", 0.8482, 0, 0.3325], ["O", "1a", 0.9189, 0, 0.8411], ["O", "1b", 0.1789, 0.5, 0.7369], ["O", "1b", 0.1381, 0.5, 0.2265], ["O", "1b", 0.5407, 0.5, 0.3957], ["O", "1b", 0.893, 0.5, 0.9278], ["O", "2c", 0.1117, 0.3208, 0.4561], ["O", "2c", 0.3354, 0.306, 0.9538], ["O", "2c", 0.8924, 0.1823, 0.1075], ["O", "2c", 0.6833, 0.1876, 0.6346]], "relaxed_in": "r²SCAN+U (U = 1.7 eV on Mn)", "starting_structure": "a calculated one from the Materials Project"}, "ground_state": {"method": "r²SCAN+U", "program": "dft", "energy_above_hull_meV_per_atom": 86, "band_gap_eV": 0.0, "band_gap_with_spin_orbit_eV": 0.0, "magnetic_order": "ferromagnetic", "kind_of_order_is_decided_in_this_method": false}, "notes_on_the_results": {"notes": ["It is a half-metal in HSE06: the minority spin has a gap of 3.26 eV, with the Fermi level about 0.1 eV above the gap's lower edge.", "In r²SCAN+U it isn't a half-metal.", "HSE06's run for the gap ends with other moments than the ground state's: the net moment per formula unit goes from 4.31 to 4.00 μB.", "The remaining notes are on the crystal's structure and ground state.", "The crystal's relaxation moved far from the starting structure.", "The magnetic order is undecided, since the lowest states are too close to rank with confidence.", "The ground state's Fermi level lies about 0.3 eV below a gap of about 2.8 eV, with 1 hole between them for every 24 atoms. A functional without exact exchange, or a high symmetry, can spread out a carrier that the real crystal traps.", "The crystal comes out as a metal with its U, which suits insulators: a U favours moments, and an order of charges or orbitals that would open a gap can be missed."]}, "run_times": {"this_property": ["HSE06 single point with band energies (24 atoms, 48 k-points, bands at 5 k-points, spin-polarised): 2.4 min on 16 vCPUs (AMD EPYC).", "HSE06 single point with band energies (24 atoms, 48 k-points, bands at 5 k-points, spin-polarised): 1.8 min on 32 vCPUs (AMD EPYC).", "PBEsol+U single point, 2 runs (24 atoms, 12 k-points, spin-polarised): 15 to 18 s each on 4 vCPUs (AMD EPYC).", "PBEsol+U search for the lowest filling of the orbitals (24 atoms, 12 k-points, spin-polarised, light settings): 21 s on 4 vCPUs (AMD EPYC).", "Together these used 1.7 vCPU-hours."]}}